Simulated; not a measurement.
{"formula": "YAu5Al2", "space_group": "Immm", "property": "orbital make-up of the electronic states", "method": {"name": "r²SCAN, with Löwdin's projections of the states", "program": "our DFT code", "known_error": "In our tests on 61 crystals, our DFT code and VASP agreed within 0.05 eV on a centre and 1 point on a share nine times in ten, but another choice of orbitals often changes a share by 10 to 60% of itself, and typically moves a centre by 0.1 eV, or by 0.3 for an early metal's d and 0.7 for a metal's p."}, "notes": ["Our DFT code projects the states on free atoms' orbitals, made orthogonal by Löwdin's method, and our own script averages over energy, so counts and shares are approximate.", "A shell's centre is the mean energy of the middle 80% of its filled states, over all its element's atoms, and its marks are the means around their 10% and 90% points. Its count includes its share of the bonds, so a formally empty shell has one too.", "Energies are from the Fermi level, and states are counted down to −12 eV, or −17 for Y 4d and Al 3p. A shell may have gaps between its marks, so its centre is a mean and needn't be a level. Weight in a distant band can pull a mark far out, and the centre too.", "Densities of states are of both spins, and are converged to about 5%, except beside narrow peaks and in dips. Those at the Fermi level are averaged over about 0.1 eV, so beside a steep edge they take in its tail.", "The rest of the states lies in shells that aren't named, such as most elements' outer s, or in no orbital, as between the atoms. Most metals' empty p shells aren't projected on, so their neighbours' counts and shares take in part of that weight.", "The d shell of Y is wide enough to take in part of the neighbours' states, so its weight in the filled states and at the Fermi level can be too high.", "These states are calculated without spin–orbit coupling, which would split Au 5d."], "structure": {"cell": {"a": 3.874, "b": 7.25, "c": 10.883}, "sites": [["Y", "2a", 0, 0, 0], ["Au", "2d", 0.5, 0, 0.5], ["Au", "8l", 0, 0.2162, 0.3651], ["Al", "4j", 0.5, 0, 0.2605]], "relaxed_in": "r²SCAN", "starting_structure": "a calculated one from the Alexandria database"}, "values": {"filled_shells": {"Y 4d": {"electrons_per_atom": 2.0, "centre_eV": -2.73, "lower_mark_eV": -6.4, "upper_mark_eV": -0.3}, "Au 5d": {"electrons_per_atom": 9.7, "centre_eV": -5.03, "lower_mark_eV": -6.6, "upper_mark_eV": -3.3}, "Al 3p": {"electrons_per_atom": 2.5, "centre_eV": -3.82, "lower_mark_eV": -7.4, "upper_mark_eV": -0.6}}, "states_at_the_fermi_level_per_eV_per_atom": 0.32, "mean_states_per_eV_per_atom_in_ranges_from_the_fermi_level": {"−1.5 to 0 eV": 0.39, "−0.3 to 0 eV": 0.36, "0 to 0.3 eV": 0.32, "0 to 1.5 eV": 0.35}, "shares_at_the_fermi_level_percent": {"Al 3p": 30, "Y 4d": 22, "Au 5d": 16, "the rest": 31}, "states_at_the_fermi_level_per_eV_per_atom_of_its_element": {"Y 4d": 0.57, "Au 5d": 0.083, "Al 3p": 0.38}}, "ground_state": {"method": "r²SCAN", "program": "our DFT code", "energy_above_hull_meV_per_atom": 101, "magnetic_order": "none"}, "notes_on_the_results": {"notes": ["Within 1.5 eV of the Fermi level the density of states, per eV and atom and averaged over about 0.1 eV, is highest (0.46) at −1.15 eV. Within 1.5 eV of the Fermi level it is lowest (0.31) at +0.45 eV."]}, "run_times": {"this_property": ["Our DFT code, r²SCAN single point with density of states (8 atoms, 10×10×10 k-mesh, 19×19×19 k-mesh for the density of states): 68 s on 16 vCPUs (Intel Xeon)."]}}